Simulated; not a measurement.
{"formula": "MgGaAlTe3Se", "space_group": "P1", "property": "large polarons", "method": {"name": "r²SCAN+rVV10, by Fröhlich's model and Feynman's solution of it, from the band masses, the Born charges and the vibrations at Γ, with the response to a field in r²SCAN", "program": "dft", "known_error": "In our tests on six simple semiconductors and halides, the electrons' coupling lay within 20% of the value that follows from measurements in five (listed by Devreese, arXiv:cond-mat/0004497) and was half of it in CuCl (whose measured phonon we took from memory), and holes, edges of d or f bands and compounds of Pb, Bi or Po weren't tested."}, "notes": ["Spin–orbit coupling is left out. Where an edge is made of the levels of Te or Se, other than s levels, it can change that carrier's mass severalfold, and the other values change with the mass.", "Masses are in electron masses, at the polar phonons' energy from each band edge, and α is the Fröhlich coupling. The model leaves out short-range forces, which can trap a carrier whatever its α.", "Here k is in the reciprocal vectors of the cell that is given.", "The remaining notes are on the crystal's structure and ground state.", "The gap in r²SCAN+rVV10 is typically 20 to 30% too narrow, by our tests.", "With spin–orbit coupling a gap in r²SCAN+rVV10 is usually too narrow, so it needn't be nearer the real one than the gap without."], "caution": "Some of these results are doubtful; see the notes after them.", "structure": {"cell": {"a": 6.045, "b": 6.12, "c": 7.111, "alpha": 115.19, "beta": 113.92, "gamma": 90.94}, "sites": [["Mg", "1a", 0, 0, 0], ["Ga", "1a", 0.4735, 0.4727, 0.9912], ["Al", "1a", 0.2389, 0.712, 0.4775], ["Te", "1a", 0.0914, 0.5681, 0.7147], ["Te", "1a", 0.5966, 0.1132, 0.7126], ["Te", "1a", 0.8517, 0.858, 0.2654], ["Se", "1a", 0.377, 0.3757, 0.2534]], "relaxed_in": "r²SCAN+rVV10", "starting_structure": "a calculated one from the Open Quantum Materials Database"}, "values": {"electron_frohlich_coupling": 0.542, "electron_polaron_binding_meV": 17, "electron_polaron_mass_m_e": 0.42, "hole_frohlich_coupling": null, "hole_polaron_binding_meV": null, "hole_polaron_mass_m_e": null, "mean_longitudinal_polar_phonon_meV": 31}, "ground_state": {"method": "r²SCAN+rVV10", "program": "dft", "energy_above_hull_meV_per_atom": 27, "magnetic_order": "none"}, "notes_on_the_results": {"notes": ["ε∞ is 6.72 and ε₀ is 9.26, and 1/ε∞ − 1/ε₀, as a mean over directions, is 0.0409. The longitudinal polar modes that screen most lie between 14 and 44 meV. One mean stands for them only roughly.", "Electrons, at the zone-boundary point k = (0, 0, 0.5): the conductivity mass is 0.38, and α uses ⟨√m⟩² = 0.38. Summed over the polar modes, α is 0.54, and with a mean phonon of 31 meV the length √(ħ/2mω) is 18.0 Å. The polaron is bound by 16.9 meV, and its mass is 0.42. Another valley at a point near k = (0.5, 0.5, −0.5), 0.14 eV further from the gap, is left out.", "Holes, at a point near k = (0.24, −0.04, 0.14): the conductivity mass is 0.65, and α uses ⟨√m⟩² = 0.92. Summed over the polar modes, α is 0.85, and with a mean phonon of 31 meV the length √(ħ/2mω) is 11.6 Å. The polaron is bound by 26.4 meV, and its mass is 0.81. With the band's anisotropy, the coupling is taken to add to the polaron's mass as α = 1.20 would in a round band. By direction and band, the masses run from about 0.27 to 4.2 or more, so one mass stands for them only roughly. None of these numbers for the holes counts as a value, since in r²SCAN+rVV10 another valley at a point near k = (0.01, −0.02, 0), or a flat stretch of the band, lies within 0.05 eV of their edge, and the model leaves that out."]}, "run_times": {"this_property": ["r²SCAN+rVV10 finite-difference Γ-point phonons with their ground state (7 atoms, 96 k-points): 75 s on 16 vCPUs (AMD EPYC).", "r²SCAN DFPT permittivity and Born charges with their ground state (7 atoms, 96 k-points, further k-points of its own for the field's response): 50 s on 16 vCPUs (AMD EPYC).", "r²SCAN+rVV10 single point with band energies, 2 runs (7 atoms, 48 k-points): 10 s (bands at 393 k-points) and 15 s (bands at 189 k-points) on 16 vCPUs.", "r²SCAN+rVV10 single point with band energies, 7 runs (7 atoms, 48 k-points): from 11 s (bands at 1 k-point) to 22 s (bands at 45 k-points) on 4 vCPUs (Intel Xeon), summing to 2.2 min.", "Together these used 49 vCPU-minutes."]}}